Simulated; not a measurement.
{"formula": "Y2Rh2Sn", "space_group": "C2/c", "property": "band gap", "method": {"name": "HSE06, without phonons or spin–orbit coupling", "program": "dft", "known_error": "In our tests HSE06 closed several narrow gaps, of up to 0.3 eV, and an optical one of 0.75 eV. A zero can also be false where the real crystal has a lower symmetry."}, "values": {"band_gap_eV": 0.0, "band_gap_with_spin_orbit_eV": null}, "structure": {"cell": {"a": 10.088, "b": 5.47, "c": 7.995, "beta": 105.08}, "sites": [["Y", "8f", 0.1479, 0.1592, 0.1489], ["Rh", "8f", 0.1366, 0.3598, 0.502], ["Sn", "4e", 0, 0.6628, 0.25]], "relaxed_in": "r²SCAN", "starting_structure": "a calculated one from the Alexandria database"}, "ground_state": {"method": "r²SCAN", "program": "dft", "energy_above_hull_meV_per_atom": 11, "band_gap_eV": 0.0, "band_gap_with_spin_orbit_eV": 0.0, "magnetic_order": "none"}, "notes_on_the_results": {"notes": ["HSE06 with spin–orbit coupling wasn't run, since so plain a metal would have no gap with it either."]}, "run_times": {"this_property": ["HSE06 single point with band energies (10 atoms, 75 k-points, bands at 15 k-points): 31 s on 16 vCPUs (AMD EPYC)."]}}